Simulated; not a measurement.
{"formula": "CoFeCrO4", "space_group": "Imma", "property": "lattice thermal conductivity", "of": {"temperature_K": 600}, "method": {"name": "the phonons' Boltzmann equation with three-phonon, four-phonon and isotope scattering but none by spins, and wave-like tunnelling between branches, on forces from r²SCAN+U", "program": "The DFT code, phono3py 4.13 and FourPhonon 1.3, with our own scripts for the force constants", "known_error": "In our test of r²SCAN near 300 K on 44 crystals that are bonded in three dimensions, it lay typically 13% above single crystals' measured values and 50% above polycrystals', and one in ten was off by a factor of 2. None of those was a metal or a magnet, or held hydrogen."}, "notes": ["The conductivity is a mean over directions, for the perfect lattice as it is at 0 K, whether or not that survives to this temperature.", "The force constants were fitted to the forces in 100 randomly displaced supercells, with Born charges found by perturbation theory with PBEsol+U, on the crystal as relaxed in that, with a U of 3.32 eV on Co, 2.8 eV on Cr and 3.5 eV on Fe.", "The forces are those of the ferrimagnetic state that was calculated, at 0 K. Heat that the spins carry is left out, and so is their scattering of phonons. That scattering would lower the lattice's part, above all where the spins are disordered. In our test at 300 K, MnF₂, MnO and MnTe, and NiO and Fe₂O₃ with a U, came out at 0.7 to 1.4 times their measured conductivities, but Cr₂O₃ at 3.4 times.", "The strongest bonds set the cubic forces' share, which says little of a loosely held atom.", "The carriers' medians are weighted by the heat that each mode carries, and that of the free path needn't be the product of the other two. These medians follow whichever modes still carry the heat, so more scattering can raise them.", "Branches are counted from the lowest at each wavevector.", "The phonons' mesh has 630 wavevectors, and a listed mode's share of the heat is that of all its equivalent wavevectors together. The modes nearest Γ also stand for the longer waves that the mesh misses, so their shares, and those of the lowest frequencies, depend on the mesh.", "Tunnelling between branches is in the conductivity, and is left out of the shares of the heat and of the medians.", "The crystal is taken as perfectly ordered, and any mixing of its elements on one kind of site, as in a solid solution, would usually lower the conductivity, and greatly if their masses differ widely.", "An element's sites are numbered in the order in which the structure lists them.", "The heat capacity and the diffusivity too are the vibrations' alone.", "Wavevectors q are in the reciprocal axes of the conventional cell.", "The remaining notes are on the crystal's structure and ground state.", "In our tests on oxides, the gap in r²SCAN with a U missed measured ones by 0.5 eV on average, and was about as often too wide as too narrow.", "r²SCAN+U can choose the wrong magnetic order, or give one to a crystal that really has none."], "caution": "Some of these results are doubtful; see the notes after them.", "values": {"conductivity_W_per_m_K": 12, "conductivity_by_axis_W_per_m_K": {"a": 12, "b": 14, "c": 11}, "isotopically_pure_conductivity_W_per_m_K": 12, "conductivity_in_100_nm_grains_W_per_m_K": 7.5, "conductivity_by_axis_within_one_100_nm_grain_W_per_m_K": {"a": 6.8, "b": 8.9, "c": 6.8}, "frequency_below_which_heat_is_carried_in_100_nm_grains_cm-1": {"50%": 107, "90%": 297}, "percent_of_heat_by_the_lowest_three_branches_in_100_nm_grains": 70, "lattice_thermal_diffusivity_mm2_per_s": 3.4, "isochoric_heat_capacity_MJ_per_m3_K": 3.68, "heat_carriers": {"median_free_path_nm": 59, "median_speed_km_per_s": 3.8, "median_lifetime_ps": 13, "percent_of_heat_capacity_that_carries_half_the_heat": 0.58}, "frequency_below_which_heat_is_carried_cm-1": {"50%": 79, "90%": 239}, "percent_of_heat_by_frequency_cm-1": {"0 to 50": 26, "50 to 100": 39, "100 to 150": 18, "150 to 200": 4, "200 to 250": 4, "250 to 300": 4, "300 to 350": 2, "over 350": 4}, "percent_of_heat_by_branch": {"1": 23, "2": 36, "3": 23, "4": 1, "5": 2, "6": 1, "7 to 42": 14}, "modes_that_carry_the_most_heat": [{"branch": 3, "at": "q = (1/9, 0, 0)", "equivalent_wavevectors": 2, "frequency_cm-1": 48, "speed_km_per_s": 7.4, "lifetime_ps": 62, "percent_of_heat": 3.8}, {"branch": 2, "at": "q = (1/9, 0, 0)", "equivalent_wavevectors": 2, "frequency_cm-1": 25, "speed_km_per_s": 4.0, "lifetime_ps": 190, "percent_of_heat": 3.4}, {"branch": 2, "at": "q = (1/9, 1/7, 1/5)", "equivalent_wavevectors": 8, "frequency_cm-1": 53, "speed_km_per_s": 4.1, "lifetime_ps": 38, "percent_of_heat": 2.8}, {"branch": 2, "at": "q = (1/9, 1/7, 0)", "equivalent_wavevectors": 4, "frequency_cm-1": 42, "speed_km_per_s": 4.2, "lifetime_ps": 63, "percent_of_heat": 2.7}, {"branch": 3, "at": "q = (0, 1/7, 0)", "equivalent_wavevectors": 2, "frequency_cm-1": 63, "speed_km_per_s": 7.7, "lifetime_ps": 27, "percent_of_heat": 2.5}, {"branch": 1, "at": "q = (1/9, 1/7, 0)", "equivalent_wavevectors": 4, "frequency_cm-1": 41, "speed_km_per_s": 3.9, "lifetime_ps": 63, "percent_of_heat": 2.4}, {"branch": 3, "at": "q = (1/9, 0, 1/5)", "equivalent_wavevectors": 4, "frequency_cm-1": 76, "speed_km_per_s": 7.3, "lifetime_ps": 17, "percent_of_heat": 2.2}, {"branch": 1, "at": "q = (0, 0, 1/5)", "equivalent_wavevectors": 2, "frequency_cm-1": 31, "speed_km_per_s": 3.9, "lifetime_ps": 93, "percent_of_heat": 2.2}], "heat_capacity_weighted_anharmonic_linewidth_percent_of_frequency": 1.9, "cubic_forces_at_classical_thermal_displacements_percent_of_harmonic": 23, "four_phonon_percent_of_heat_carrying_phonons_scattering": 7, "tunnelling_percent_of_conductivity": 5}, "structure": {"cell": {"a": 5.852, "b": 5.922, "c": 8.415}, "sites": [["Co", "4c", 0.25, 0.25, 0.25], ["Fe", "4e", 0, 0.25, 0.6331], ["Cr", "4a", 0, 0, 0], ["O", "8h", 0, 0.0067, 0.2355], ["O", "8i", 0.23, 0.25, -0.0006]], "relaxed_in": "r²SCAN+U (U = 2.3 eV on Co, 2.5 eV on Fe and 1 eV on Cr)", "starting_structure": "a calculated one from the Materials Project"}, "ground_state": {"method": "r²SCAN+U", "program": "dft", "energy_above_hull_meV_per_atom": 15, "magnetic_order": "ferrimagnetic"}, "notes_on_the_results": {"notes": ["Those differ slightly, which adds to the error of any difference between the runs, and can by itself fail a check.", "The conductivity would be 7% higher without four-phonon scattering, and unchanged in the relaxation-time approximation.", "Our own correction for the longest sound waves, which phono3py's mesh samples poorly, gives 14% of the conductivity.", "The grains' walls are taken to scatter every phonon. The conductivity in grains includes 0.64 W/(m K) of tunnelling, which was calculated again with the walls' scattering added to the modes' widths. The values by axis within one grain include tunnelling.", "Tunnelling isn't calculated again for the mean values without four-phonon scattering and with one isotope of each element, but is held at 0.63 W/(m K).", "By the fitted force constants, the lowest optical mode at Γ is 152 cm⁻¹, with 76% of its kinetic energy on Co and 13% on Cr; and the lowest mode of the waves that double the cell, at q = (1/2, 0, 1/2), is 99 cm⁻¹, moving the atoms mostly along b, with 28% of its kinetic energy on Cr, 28% on O (14% on O2 and 13% on O1), 25% on Co and 19% on Fe. A mode can be low because its atoms are heavy, so these shares needn't show which atom is held most loosely.", "A separate calculation of its harmonic spectrum, by frozen waves, found no imaginary mode at its own wavevectors.", "The remaining notes are on the crystal's structure and ground state.", "Another structure of this formula, one from OQMD in space group P4_122, lies 7 meV per atom below the crystal."]}, "run_times": {"this_property": ["Drawing of randomly displaced supercells: 1 s on 4 vCPUs (AMD EPYC).", "r²SCAN+U single point, 103 runs (spin-polarised): from 39 s (56 atoms, 9 k-points) to 11 min (70 atoms, 3×3×3 k-mesh) on 16 vCPUs (AMD EPYC), summing to 3.9 h.", "r²SCAN+U single point (70 atoms, 9 k-points, spin-polarised): 8.4 min on 16 vCPUs (AMD EPYC).", "PBEsol+U single point, 5 runs (14 atoms, spin-polarised): from 8 s (48 k-points, light settings) to 25 s (300 k-points) on 4 vCPUs (AMD EPYC), summing to 62 s.", "PBEsol+U search for the lowest filling of the orbitals, 2 runs (14 atoms, 16 k-points, spin-polarised, light settings): 6 to 38 s each on 4 vCPUs (AMD EPYC).", "PBEsol+U relaxation (14 atoms, 4×4×4 k-mesh, spin-polarised, 6 steps): 19 s on 4 vCPUs (AMD EPYC).", "PBEsol+U single point with band energies (14 atoms, 300 k-points, bands at 93 k-points, spin-polarised): 13 s on 16 vCPUs (AMD EPYC).", "PBEsol+U single point with band energies, 2 runs (14 atoms, 300 k-points, spin-polarised): 22 s (bands at 15 k-points) and 26 s (bands at 32 k-points) on 4 vCPUs (AMD EPYC).", "PBEsol+U DFPT permittivity and Born charges with their ground state (14 atoms, 144 k-points, further k-points of its own for the field's response, spin-polarised): 1.7 min on 16 vCPUs (AMD EPYC).", "phono3py and FourPhonon, phonon Boltzmann transport with three-phonon scattering and randomly sampled four-phonon processes, after a fit of force constants to given forces (14 atoms, 630 three-phonon q-points): 4.1 min on 16 vCPUs (AMD EPYC).", "Together these used 66 vCPU-hours."]}}